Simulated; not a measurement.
{"formula": "Ca3USc2As6", "space_group": "C2/m", "property": "spin–orbit splittings at the band edges", "method": {"name": "r²SCAN with spin–orbit coupling", "program": "dft", "known_error": "In our tests on 11 semiconductors with no atom heavier than tellurium, r²SCAN's split-off energies were typically 5% under the measured ones (in Carrier and Wei, arXiv:cond-mat/0403409), while its gaps are usually too narrow, and its spin splittings have had only one test against measurement (Sakano et al., arXiv:1205.3005)."}, "notes": ["The bands, and so the gap, were made self-consistent with spin–orbit coupling, with no atom moved.", "The crystal has an inversion, which with time reversal keeps every level twofold, so no band's spins are split.", "Coordinates of k are in the reciprocal axes of the conventional cell.", "The remaining notes are on the crystal's structure and ground state.", "With spin–orbit coupling a gap in r²SCAN is usually too narrow, so it needn't be nearer the real one than the gap without."], "structure": {"cell": {"a": 6.987, "b": 12.097, "c": 7.165, "beta": 108.91}, "sites": [["Ca", "2a", 0, 0, 0], ["Ca", "4g", 0, 0.3318, 0], ["U", "2d", 0, 0.5, 0.5], ["Sc", "4h", 0, 0.1663, 0.5], ["As", "4i", 0.2453, 0, 0.7227], ["As", "8j", 0.2392, 0.3352, 0.7239]], "relaxed_in": "r²SCAN", "starting_structure": "a calculated one from the Alexandria database"}, "values": {"r²SCAN_gap_without_the_coupling_eV": 0.71, "r²SCAN_gap_with_the_coupling_eV": 0.55, "valence_top_at": "Γ", "conduction_bottom_at": "zone-boundary point k = (0, 0, 0.5)", "valence_spin_splitting_meV": 0, "valence_spin_splitting_coefficient_α_eV_Å": 0, "conduction_spin_splitting_meV": 0, "conduction_spin_splitting_coefficient_α_eV_Å": 0}, "ground_state": {"method": "r²SCAN", "program": "dft", "energy_above_hull_meV_per_atom": 36, "magnetic_order": "none"}, "notes_on_the_results": {"notes": ["Without the coupling, the valence edge at Γ has three levels within 133 meV. With it, the second pair of levels there lies 122 meV lower than the first, and the third 222 meV lower. The closest fit to one threefold level has a split-off energy of 130 meV. That doesn't count as a value, since the fit misses one of the levels by 38 meV.", "Without the coupling, the conduction edge isn't a threefold level that lies clear of the other bands, so it gets no split-off energy.", "The remaining notes are on the crystal's structure and ground state.", "At its size, the gap in r²SCAN is typically 20 to 40% too narrow, by our tests, and can be under half the real one."]}, "run_times": {"this_property": ["r²SCAN+SOC single point with band energies (12 atoms, 60 k-points, with a search for the band edges over many further k-points): 28 s on 16 vCPUs (AMD EPYC)."]}}